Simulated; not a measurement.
{"formula": "Cs2WCl6", "space_group": "Fm-3m", "property": "a calculation that gave no result", "of": {"calculation": "magnetocrystalline anisotropy", "settings": {"functional": "r2SCAN", "self-consistent": false}}, "method": {"name": "magnetocrystalline anisotropy, for the crystal as relaxed in r²SCAN+U+rVV10 (U = 3 eV on W)", "program": "dft"}, "notes": ["The remaining notes are on the crystal's structure and ground state.", "The magnetic orders were compared without spin–orbit coupling, which is strong on W, and can change which is lowest.", "r²SCAN+U+rVV10 can choose the wrong magnetic order, or give one to a crystal that really has none."], "caution": "The crystal's structure or ground state is in some doubt; see the notes after the results.", "structure": {"cell": {"a": 10.206}, "sites": [["Cs", "8c", 0.25, 0.25, 0.25], ["W", "4a", 0, 0, 0], ["Cl", "24e", 0.2354, 0, 0]], "relaxed_in": "r²SCAN+U+rVV10 (U = 3 eV on W)", "starting_structure": "a measured one from the Crystallography Open Database"}, "ground_state": {"method": "r²SCAN+U+rVV10", "program": "dft", "energy_above_hull_meV_per_atom": 0, "magnetic_order": "antiferromagnetic"}, "notes_on_the_results": {"notes": ["The anisotropy is not settled, since r²SCAN loses the gap that the crystal has in its ground state; and since the spins' response to spin–orbit coupling could not be solved in second variation. The finest k-mesh has 75 points, with a smearing of 0.1 eV.", "The remaining notes are on the crystal's structure and ground state.", "The spins lie 7.2 Å or more apart and hardly couple, so they would be paramagnetic at all but the lowest temperatures.", "The gap in r²SCAN+U+rVV10 may be too narrow, but a U on Mo or W can also open a gap in a crystal that is really a metal."]}, "run_times": {"this_calculation": ["r²SCAN single point with force-theorem magnetic anisotropy, stopped by an error (18 atoms, 24 k-points, spin-polarised): 48 s on 16 vCPUs (AMD EPYC).", "r²SCAN single point (18 atoms, 24 k-points, spin-polarised): 55 s on 4 vCPUs (AMD EPYC).", "r²SCAN single point (18 atoms, 75 k-points, spin-polarised): 27 s on 16 vCPUs (AMD EPYC).", "pymatgen, Ewald sums of magnetic dipoles: 2 s on 4 vCPUs (Intel Xeon).", "Together these used 24 vCPU-minutes."]}}